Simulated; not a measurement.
{"formula": "EuBS3O12", "space_group": "C2/c", "property": "magnetic ground state among collinear orders", "method": {"name": "r²SCAN", "program": "dft", "known_error": "On compounds whose moments are Eu's in our tests, it told rightly whether a magnet has a net moment or is an antiferromagnet in 40 of 65, gave a net moment to 25 of the 51 antiferromagnets, and gave moments to all 6 that have no magnetic order. Its competing phases and elements may have used any of our builds. Put on one zero, their energies agreed within 0.13 meV per atom in nine of ten, but about one magnetic run in fifty ended in another state."}, "notes": ["The moments are spins alone, and a site's is that within a sphere whose radius is about 0.4 of its atom's shortest bond.", "r²SCAN puts Eu's filled 4f levels too high, which narrows the gap of a compound of divalent Eu or closes it, and its volume can be 5% too small. It also binds trivalent Eu too weakly, by about 0.6 eV for each Eu atom beyond its usual error, in our test against measurement.", "Beside the open 4f shell of trivalent Ce, Eu or Yb, the gap in r²SCAN usually opens at the 4f levels, and was 4 to 8 times too narrow in our tests on five oxides."], "caution": "Some of these results are doubtful; see the notes after them.", "values": {"magnetic_order": "ferromagnetic", "kind_of_order_is_decided_in_this_method": false, "net_moment_μB_per_formula_unit": 6.0, "magnetisation_T": 0.32, "site_moments_μB": {"Eu": 5.97}, "list_of_orders": [{"order": "parallel spins", "energy_meV_per_magnetic_atom": 0}, {"order": "spins opposed in all of the Eu–Eu pairs at 5.63 Å, none at 5.69 Å and half at 6.10 Å", "energy_meV_per_magnetic_atom": 0.5}, {"order": "spins opposed in none of the Eu–Eu pairs at 5.63 Å, none at 5.69 Å and half at 6.10 Å", "energy_meV_per_magnetic_atom": 1.2}, {"order": "spins opposed in half of the Eu–Eu pairs at 5.63 Å, half at 5.69 Å and half at 6.10 Å", "energy_meV_per_magnetic_atom": 1.5}]}, "structure": {"cell": {"a": 13.626, "b": 11.512, "c": 11.149, "beta": 93.5}, "sites": [["Eu", "8f", 0.1871, 0.0493, 0.1559], ["B", "8f", -0.0006, 0.3302, 0.9716], ["S", "8f", 0.0775, 0.1506, 0.4194], ["S", "8f", 0.1275, 0.4862, 0.0769], ["S", "8f", 0.1375, 0.2017, 0.8623], ["O", "8f", 0.0213, 0.1208, 0.1261], ["O", "8f", 0.0338, 0.2489, 0.8836], ["O", "8f", 0.0417, 0.4316, 0.5961], ["O", "8f", 0.0776, 0.2778, 0.4624], ["O", "8f", 0.0795, 0.3673, 0.0604], ["O", "8f", 0.111, 0.0795, 0.5215], ["O", "8f", 0.1202, 0.1089, 0.7753], ["O", "8f", 0.1493, 0.1512, 0.328], ["O", "8f", 0.1766, 0.4821, 0.4708], ["O", "8f", 0.1812, 0.16, 0.9769], ["O", "8f", 0.186, 0.4796, 0.1881], ["O", "8f", 0.1938, 0.2973, 0.8152]], "relaxed_in": "r²SCAN", "starting_structure": "a measured one from the Crystallography Open Database"}, "ground_state": {"method": "r²SCAN", "program": "dft", "energy_above_hull_meV_per_atom": 0}, "notes_on_the_results": {"notes": ["By their coarse meshes of k-points, the list's energies can be several meV off.", "Its Eu has a moment of about 6 μB, which marks it as trivalent, or nearly so. The real trivalent ion has no moment in its ground state, since its orbital moment, which is left out here, cancels its spin. r²SCAN also puts its one empty majority-spin 4f level at or just above the Fermi level, which closes any real gap or makes it far too narrow.", "The magnetic order is undecided, since the lowest states are too close to rank with confidence. One of them has opposed spins and no net moment, and the values are for another.", "This is the lowest state found from nine collinear starts. The list's distances and energies, per Eu, are from rougher runs with fewer k-points, on the structure relaxed from parallel spins. With the full k-points, and relaxed only where that promised a gain, the best other state lies 0.5 meV per Eu higher. In the rougher runs, an opposed order at +2.3 meV per Eu has a gap in r²SCAN that is 0.06 eV wider than parallel spins'. The list leaves out further states, from +1.7 up."]}}